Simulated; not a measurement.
{"series": "Nb adatoms at an A step (with a square microfacet) of metals' close-packed faces", "what_changes": "the substrate's metal", "about": "These values are gathered from the members' own records, and the series may have further members that aren't given here. A pair of members is compared in the methods that have both. The methods disagree on it if two put it in opposite orders, each by more than any stated margin, and it's otherwise too close to tell if one is within that margin. Signs are counted likewise. A percentage is null where the mean size is within the margin. Agreement between methods doesn't show that they're right.", "quantities": [{"quantity": "barrier for hopping along the step's foot, in eV", "methods_and_checks": ["Plane-wave PAW in the DFT code. Sites and paths were searched on a learned potential that was corrected to each member's first method, and were converged in every semilocal one, while any hybrid's values are single points. The steps lie only four to six rows apart, and wider terraces weren't tried. That, the slab's thinness and its k-mesh can each move a small value by a large part of itself. A barrier for hopping is the highest saddle on the lowest route that was found from the adatom's lowest site to a copy of it, less that site's energy. Against 5 measured barriers along steps, r²SCAN+rVV10's median error is 35% (0.27 eV), and against 10 measured Ehrlich–Schwoebel barriers it is 0.15 eV (120% of their mean size), with 0.68 eV the worst. PBEsol's are 39% and 136%, and RPBE's 30% and 98%. Always guessing the median measured value would err by 18% and 0.05 eV (44%), so both miss our marks. It was noticed afterwards that one measured descent probably counts from a trap at the step's brink. Counted so, r²SCAN+rVV10's median error falls to 0.10 eV (85%), which still misses. Real steps have kinks, at which descent can be easier."], "members": [{"member": "Mg(0001)", "note": "Its own record lists a doubt, and the adatom is only metastable on the surface.", "r²SCAN+rVV10": 0.365, "PBEsol": 0.354, "RPBE": 0.354}, {"member": "Al(111)", "note": "Its own record lists a doubt, and the adatom is only metastable on the surface.", "PBEsol": 0.401, "RPBE": 0.392}, {"member": "Co(0001)", "RPBE": 0.362, "r²SCAN+rVV10": 0.212}, {"member": "fcc Co(111)", "RPBE": 0.116, "r²SCAN+rVV10": 0.1}, {"member": "Ni(111)", "note": "Its own record lists a doubt, and the adatom is only metastable on the surface.", "RPBE": 0.384, "r²SCAN+rVV10": 0.322}, {"member": "Cu(111)", "note": "Its own record lists a doubt, and the adatom is only metastable on the surface.", "r²SCAN+rVV10": 0.258, "PBEsol": 0.295, "RPBE": 0.273}, {"member": "Zr(0001)", "note": "Its own record lists a doubt, and the adatom is only metastable on the surface.", "PBEsol": 0.424, "r²SCAN+rVV10": 0.449, "RPBE": 0.458}, {"member": "Ru(0001)", "note": "Its own record lists a doubt.", "PBEsol": 0.907, "r²SCAN+rVV10": 0.885, "RPBE": 0.835}, {"member": "Rh(111)", "note": "Its own record lists a doubt.", "PBEsol": 0.648, "r²SCAN+rVV10": 0.623, "RPBE": 0.614}, {"member": "Pd(111)", "note": "Its own record lists a doubt, and the adatom is only metastable on the surface.", "PBEsol": 0.808, "r²SCAN+rVV10": 0.795, "RPBE": 0.762}, {"member": "Ag(111)", "note": "Its own record lists a doubt, and the adatom is only metastable on the surface.", "r²SCAN+rVV10": 0.329, "PBEsol": 0.401, "RPBE": 0.326}, {"member": "Re(0001)", "r²SCAN+rVV10": 0.469, "PBEsol": 0.519, "RPBE": 0.488}, {"member": "Os(0001)", "r²SCAN+rVV10": 1.111, "PBEsol": 1.144, "RPBE": 1.068}, {"member": "Ir(111)", "r²SCAN+rVV10": 0.95, "PBEsol": 0.959, "RPBE": 0.916}, {"member": "Pt(111)", "note": "Its own record lists a doubt, and the adatom is only metastable on the surface.", "PBEsol": 1.027, "r²SCAN+rVV10": 0.97, "RPBE": 0.914}]}, {"quantity": "Ehrlich–Schwoebel barrier, by a hop, in eV", "methods_and_checks": ["Plane-wave PAW in the DFT code. Sites and paths were searched on a learned potential that was corrected to each member's first method, and were converged in every semilocal one, while any hybrid's values are single points. The steps lie only four to six rows apart, and wider terraces weren't tried. That, the slab's thinness and its k-mesh can each move a small value by a large part of itself. An Ehrlich–Schwoebel barrier is the descent's saddle less that of the terrace's hop. Against 5 measured barriers along steps, r²SCAN+rVV10's median error is 35% (0.27 eV), and against 10 measured Ehrlich–Schwoebel barriers it is 0.15 eV (120% of their mean size), with 0.68 eV the worst. PBEsol's are 39% and 136%, and RPBE's 30% and 98%. Always guessing the median measured value would err by 18% and 0.05 eV (44%), so both miss our marks. It was noticed afterwards that one measured descent probably counts from a trap at the step's brink. Counted so, r²SCAN+rVV10's median error falls to 0.10 eV (85%), which still misses. Real steps have kinks, at which descent can be easier."], "members": [{"member": "Mg(0001)", "note": "Its own record lists a doubt, and the adatom is only metastable on the surface.", "r²SCAN+rVV10": 0.589, "PBEsol": 0.691, "RPBE": 0.534}, {"member": "Al(111)", "note": "Its own record lists a doubt, and the adatom is only metastable on the surface.", "r²SCAN+rVV10": 0.867, "RPBE": 0.901}, {"member": "Co(0001)", "RPBE": 0.956, "r²SCAN+rVV10": 1.174}, {"member": "fcc Co(111)", "RPBE": 1.018}, {"member": "Ni(111)", "note": "Its own record lists a doubt, and the adatom is only metastable on the surface.", "RPBE": 1.158}, {"member": "Cu(111)", "note": "Its own record lists a doubt, and the adatom is only metastable on the surface.", "r²SCAN+rVV10": 0.854, "PBEsol": 1.016, "RPBE": 0.806}, {"member": "Ru(0001)", "note": "Its own record lists a doubt."}, {"member": "Rh(111)", "note": "Its own record lists a doubt.", "PBEsol": 0.998, "r²SCAN+rVV10": 1.005, "RPBE": 0.914}, {"member": "Pd(111)", "note": "Its own record lists a doubt, and the adatom is only metastable on the surface.", "PBEsol": 1.539, "r²SCAN+rVV10": 1.467, "RPBE": 1.457}, {"member": "Ag(111)", "note": "Its own record lists a doubt, and the adatom is only metastable on the surface.", "r²SCAN+rVV10": 0.683, "PBEsol": 0.811, "RPBE": 0.627}, {"member": "Re(0001)", "r²SCAN+rVV10": 0.844, "PBEsol": 0.847, "RPBE": 0.76}, {"member": "Os(0001)"}, {"member": "Ir(111)", "r²SCAN+rVV10": 0.643, "PBEsol": 0.604, "RPBE": 0.552}, {"member": "Pt(111)", "note": "Its own record lists a doubt, and the adatom is only metastable on the surface.", "PBEsol": 0.971, "r²SCAN+rVV10": 0.935, "RPBE": 0.959}]}, {"quantity": "Ehrlich–Schwoebel barrier, by exchange, in eV", "methods_and_checks": ["Plane-wave PAW in the DFT code. Sites and paths were searched on a learned potential that was corrected to each member's first method, and were converged in every semilocal one, while any hybrid's values are single points. The steps lie only four to six rows apart, and wider terraces weren't tried. That, the slab's thinness and its k-mesh can each move a small value by a large part of itself. An Ehrlich–Schwoebel barrier is the descent's saddle less that of the terrace's hop. Against 5 measured barriers along steps, r²SCAN+rVV10's median error is 35% (0.27 eV), and against 10 measured Ehrlich–Schwoebel barriers it is 0.15 eV (120% of their mean size), with 0.68 eV the worst. PBEsol's are 39% and 136%, and RPBE's 30% and 98%. Always guessing the median measured value would err by 18% and 0.05 eV (44%), so both miss our marks. It was noticed afterwards that one measured descent probably counts from a trap at the step's brink. Counted so, r²SCAN+rVV10's median error falls to 0.10 eV (85%), which still misses. Real steps have kinks, at which descent can be easier."], "members": [{"member": "Mg(0001)", "note": "Its own record lists a doubt, and the adatom is only metastable on the surface.", "r²SCAN+rVV10": -0.136, "PBEsol": -0.152, "RPBE": -0.15}, {"member": "Al(111)", "note": "Its own record lists a doubt, and the adatom is only metastable on the surface.", "r²SCAN+rVV10": -0.145, "RPBE": -0.327}, {"member": "Co(0001)", "RPBE": 0.279}, {"member": "fcc Co(111)", "RPBE": 0.349}, {"member": "Ni(111)", "note": "Its own record lists a doubt, and the adatom is only metastable on the surface.", "RPBE": 0.017}, {"member": "Cu(111)", "note": "Its own record lists a doubt, and the adatom is only metastable on the surface.", "r²SCAN+rVV10": 0.191, "PBEsol": 0.075, "RPBE": 0.056}, {"member": "Ru(0001)", "note": "Its own record lists a doubt."}, {"member": "Rh(111)", "note": "Its own record lists a doubt.", "PBEsol": 0.145, "r²SCAN+rVV10": 0.154, "RPBE": 0.133}, {"member": "Pd(111)", "note": "Its own record lists a doubt, and the adatom is only metastable on the surface.", "PBEsol": 0.191, "r²SCAN+rVV10": 0.234, "RPBE": 0.178}, {"member": "Ag(111)", "note": "Its own record lists a doubt, and the adatom is only metastable on the surface.", "r²SCAN+rVV10": 0.131, "PBEsol": 0.084, "RPBE": 0.003}, {"member": "Re(0001)", "r²SCAN+rVV10": 0.585, "PBEsol": 0.536, "RPBE": 0.562}, {"member": "Os(0001)"}, {"member": "Ir(111)", "r²SCAN+rVV10": 0.199, "PBEsol": 0.194, "RPBE": 0.141}, {"member": "Pt(111)", "note": "Its own record lists a doubt, and the adatom is only metastable on the surface.", "PBEsol": -0.276, "r²SCAN+rVV10": -0.227, "RPBE": -0.227}]}, {"quantity": "energy at the step's foot, from the terrace, in eV", "methods_and_checks": ["Plane-wave PAW in the DFT code. Sites and paths were searched on a learned potential that was corrected to each member's first method, and were converged in every semilocal one, while any hybrid's values are single points. The steps lie only four to six rows apart, and wider terraces weren't tried. That, the slab's thinness and its k-mesh can each move a small value by a large part of itself. It is negative where the step's foot binds the adatom more strongly than the terrace does. It wasn't checked against measurements."], "members": [{"member": "Mg(0001)", "note": "Its own record lists a doubt, and the adatom is only metastable on the surface.", "r²SCAN+rVV10": -0.951, "PBEsol": -1.025, "RPBE": -0.882}, {"member": "Al(111)", "note": "Its own record lists a doubt, and the adatom is only metastable on the surface.", "r²SCAN+rVV10": -1.494, "RPBE": -1.368}, {"member": "Ti(0001)", "note": "Its own record lists a doubt, and the adatom is only metastable on the surface.", "PBEsol": -0.81, "RPBE": -0.797}, {"member": "Co(0001)", "RPBE": -0.73, "r²SCAN+rVV10": -0.644}, {"member": "fcc Co(111)", "RPBE": -0.557}, {"member": "Ni(111)", "note": "Its own record lists a doubt, and the adatom is only metastable on the surface.", "RPBE": -1.197}, {"member": "Cu(111)", "note": "Its own record lists a doubt, and the adatom is only metastable on the surface.", "r²SCAN+rVV10": -1.018, "RPBE": -0.904}, {"member": "Ru(0001)", "note": "Its own record lists a doubt."}, {"member": "Rh(111)", "note": "Its own record lists a doubt.", "PBEsol": -1.154, "r²SCAN+rVV10": -1.135, "RPBE": -0.971}, {"member": "Pd(111)", "note": "Its own record lists a doubt, and the adatom is only metastable on the surface.", "PBEsol": -1.545, "r²SCAN+rVV10": -1.528, "RPBE": -1.331}, {"member": "Ag(111)", "note": "Its own record lists a doubt, and the adatom is only metastable on the surface.", "r²SCAN+rVV10": -0.871, "PBEsol": -0.99, "RPBE": -0.724}, {"member": "Re(0001)"}, {"member": "Os(0001)"}, {"member": "Ir(111)", "r²SCAN+rVV10": -1.529, "PBEsol": -1.517, "RPBE": -1.288}, {"member": "Pt(111)", "note": "Its own record lists a doubt, and the adatom is only metastable on the surface.", "PBEsol": -1.61}, {"member": "Au(111)", "note": "Its own record lists a doubt, and the adatom is only metastable on the surface.", "r²SCAN+rVV10": -1.329, "PBEsol": -1.46}]}, {"quantity": "adsorption energy at the step's foot, in eV", "methods_and_checks": ["Plane-wave PAW in the DFT code. Sites and paths were searched on a learned potential that was corrected to each member's first method, and were converged in every semilocal one, while any hybrid's values are single points. The steps lie only four to six rows apart, and wider terraces weren't tried. That, the slab's thinness and its k-mesh can each move a small value by a large part of itself. An adsorption energy is from the clean slab and the free atom, and is negative where the atom binds. Against 26 measured adsorption energies of metal atoms, nearly all on metals, r²SCAN+rVV10's median error is 26% (0.53 eV; always guessing the measured median gives 15%), and it binds too strongly in 21. That misses our mark of 10%."], "members": [{"member": "Mg(0001)", "note": "Its own record lists a doubt, and the adatom is only metastable on the surface.", "r²SCAN+rVV10": -3.533, "PBEsol": -3.962, "RPBE": -3.245}, {"member": "Al(111)", "note": "Its own record lists a doubt, and the adatom is only metastable on the surface.", "r²SCAN+rVV10": -5.155, "PBEsol": -6.02, "RPBE": -4.946}, {"member": "Ti(0001)", "note": "Its own record lists a doubt, and the adatom is only metastable on the surface.", "PBEsol": -6.832, "r²SCAN+rVV10": -5.874, "RPBE": -5.614}, {"member": "Co(0001)", "RPBE": -5.967, "r²SCAN+rVV10": -6.082}, {"member": "fcc Co(111)", "RPBE": -5.969, "r²SCAN+rVV10": -5.977}, {"member": "Ni(111)", "note": "Its own record lists a doubt, and the adatom is only metastable on the surface.", "RPBE": -6.211, "r²SCAN+rVV10": -6.405}, {"member": "Cu(111)", "note": "Its own record lists a doubt, and the adatom is only metastable on the surface.", "r²SCAN+rVV10": -4.548, "PBEsol": -5.271, "RPBE": -3.959}, {"member": "Zr(0001)", "note": "Its own record lists a doubt, and the adatom is only metastable on the surface.", "PBEsol": -6.757, "r²SCAN+rVV10": -5.706, "RPBE": -5.481}, {"member": "Ru(0001)", "note": "Its own record lists a doubt.", "PBEsol": -8.586, "r²SCAN+rVV10": -7.755, "RPBE": -7.155}, {"member": "Rh(111)", "note": "Its own record lists a doubt.", "PBEsol": -8.856, "r²SCAN+rVV10": -8.021, "RPBE": -7.383}, {"member": "Pd(111)", "note": "Its own record lists a doubt, and the adatom is only metastable on the surface.", "PBEsol": -8.542, "r²SCAN+rVV10": -7.485, "RPBE": -6.992}, {"member": "Ag(111)", "note": "Its own record lists a doubt, and the adatom is only metastable on the surface.", "r²SCAN+rVV10": -3.518, "PBEsol": -4.177, "RPBE": -2.976}, {"member": "Re(0001)", "r²SCAN+rVV10": -7.448, "PBEsol": -8.284, "RPBE": -6.938}, {"member": "Os(0001)", "r²SCAN+rVV10": -8.274, "PBEsol": -8.999, "RPBE": -7.613}, {"member": "Ir(111)", "r²SCAN+rVV10": -8.705, "PBEsol": -9.368, "RPBE": -7.955}, {"member": "Pt(111)", "note": "Its own record lists a doubt, and the adatom is only metastable on the surface.", "PBEsol": -9.144, "r²SCAN+rVV10": -8.366, "RPBE": -7.722}, {"member": "Au(111)", "note": "Its own record lists a doubt, and the adatom is only metastable on the surface.", "r²SCAN+rVV10": -4.906, "PBEsol": -5.649, "RPBE": -4.37}], "agreement": {"margin": 0.02, "all methods": {"on_each_member's_sign": {"agree": 17, "disagree": 0}, "on_each_pair's_order": {"agree": 134, "disagree": 1, "too_close_to_tell": 1}}, "RPBE against r²SCAN+rVV10": {"on_each_member's_sign": {"agree": 17, "disagree": 0}, "on_each_pair's_order": {"agree": 134, "disagree": 0, "too_close_to_tell": 2}, "mean_difference": 0.427, "mean_absolute_difference_as_percent_of_the_mean_size": 6.7, "mean_absolute_difference_in_changes_between_members_as_percent_of_their_mean_size": 13.3}, "PBEsol against r²SCAN+rVV10": {"on_each_member's_sign": {"agree": 14, "disagree": 0}, "on_each_pair's_order": {"agree": 90, "disagree": 0, "too_close_to_tell": 1}, "mean_difference": -0.797, "mean_absolute_difference_as_percent_of_the_mean_size": 12.5, "mean_absolute_difference_in_changes_between_members_as_percent_of_their_mean_size": 8.7}}}]}